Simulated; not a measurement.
{"formula": "CoRu2Ir3", "space_group": "P2_1/m", "property": "orbital make-up of the electronic states", "method": {"name": "r²SCAN, with Löwdin's projections of the states", "program": "our DFT code", "known_error": "In our tests on 61 crystals, our DFT code and VASP agreed within 0.05 eV on a centre and 1 point on a share nine times in ten, but another choice of orbitals often changes a share by 10 to 60% of itself, and typically moves a centre by 0.1 eV, or by 0.3 for an early metal's d and 0.7 for a metal's p."}, "notes": ["Our DFT code projects the states on free atoms' orbitals, made orthogonal by Löwdin's method, and our own script averages over energy, so counts and shares are approximate.", "A shell's centre is the mean energy of the middle 80% of its filled states, over all its element's atoms, and its marks are the means around their 10% and 90% points. Its count includes its share of the bonds, so a formally empty shell has one too.", "Energies are from the Fermi level, and states are counted down to −12 eV. A shell may have gaps between its marks, so its centre is a mean and needn't be a level. Weight in a distant band can pull a mark far out, and the centre too.", "Densities of states are of both spins, and are converged to about 5%, except beside narrow peaks and in dips. Those at the Fermi level are averaged over about 0.1 eV, so beside a steep edge they take in its tail.", "The rest of the states lies in shells that aren't named, such as most elements' outer s, or in no orbital, as between the atoms. Most metals' empty p shells aren't projected on, so their neighbours' counts and shares take in part of that weight.", "These states are calculated without spin–orbit coupling, which would split Ir 5d.", "The remaining notes are on the crystal's structure and ground state.", "r²SCAN puts the magnetic metals Cr, Fe and Co too low in energy beside many of their compounds, so one that has been made can seem unstable, most of all where that element is among its competing phases.", "r²SCAN can give a metal moments that are too large, or that the real one lacks, and can choose the wrong order."], "structure": {"cell": {"a": 5.351, "b": 3.765, "c": 8.023, "beta": 90.23}, "sites": [["Co", "2e", 0.1261, 0.25, 0.2519], ["Ru", "2e", 0.1203, 0.25, 0.5834], ["Ru", "2e", 0.6244, 0.25, 0.9203], ["Ir", "2e", 0.1211, 0.25, 0.9139], ["Ir", "2e", 0.6241, 0.25, 0.2483], ["Ir", "2e", 0.6314, 0.25, 0.5831]], "relaxed_in": "r²SCAN", "starting_structure": "a calculated one from the Alexandria database"}, "values": {"filled_shells": {"Co 3d": {"electrons_per_atom": 7.7, "centre_eV": -2.47, "lower_mark_eV": -4.9, "upper_mark_eV": -0.6}, "Ru 4d": {"electrons_per_atom": 7.2, "centre_eV": -3.35, "lower_mark_eV": -6.3, "upper_mark_eV": -0.7}, "Ir 5d": {"electrons_per_atom": 7.8, "centre_eV": -3.86, "lower_mark_eV": -6.5, "upper_mark_eV": -1.0}}, "states_at_the_fermi_level_per_eV_per_atom": 0.81, "mean_states_per_eV_per_atom_in_ranges_from_the_fermi_level": {"−1.5 to 0 eV": 1.09, "−0.3 to 0 eV": 0.89, "0 to 0.3 eV": 0.91, "0 to 1.5 eV": 1.14}, "shares_at_the_fermi_level_percent": {"Ir 5d": 38, "Ru 4d": 35, "Co 3d": 21, "the rest": 6}, "states_at_the_fermi_level_per_eV_per_atom_of_its_element": {"Co 3d": 1.0, "Ru 4d": 0.86, "Ir 5d": 0.61}}, "ground_state": {"method": "r²SCAN", "program": "our DFT code", "energy_above_hull_meV_per_atom": 68, "magnetic_order": "antiferromagnetic"}, "notes_on_the_results": {"notes": ["Within 1.5 eV of the Fermi level the density of states, per eV and atom and averaged over about 0.1 eV, is highest (1.40) at +0.90 eV. Within 1.5 eV of the Fermi level it is lowest (0.81) at −0.05 eV."]}, "run_times": {"this_property": ["Our DFT code, r²SCAN single point with density of states (24 atoms, 200 k-points, 816-point k-mesh for the density of states, spin-polarised): 4.7 min on 16 vCPUs (AMD EPYC)."]}}